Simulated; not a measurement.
{"formula": "YTl3", "space_group": "Pm-3m", "property": "relaxed structure and formation energy", "method": {"name": "r²SCAN", "program": "our DFT code", "known_error": "On alloys and other crystals with few anions or none in our tests, it missed measured formation enthalpies by 0.05 eV per atom and volumes by 1.5% on average. Its competing phases and elements may have used one too. Put on one zero, their energies agreed within 0.13 meV per atom in nine of ten, but about one magnetic run in fifty ended in another state."}, "notes": ["A learned potential took the relaxation's first steps, and DFT finished it. No distortion of lower symmetry was looked for, except any that an order of spins or orbitals brings, so the crystal may be unstable against one.", "The values with spin–orbit coupling rest on a further run, with no atom moved. All the others leave it out. In our tests on six compounds, our DFT code and VASP differed by 0.01 eV per atom on average in the coupling's effect on the formation energy.", "The hull is built from a list of measured and predicted phases of these elements, in the same method. Most of those were relaxed by a learned potential and then loosely by DFT, which in a few left the potential's cell as it was.", "In our tests the cohesive energies of 22 transition metals missed by 0.4 eV per atom on average, and a compound carries its elements' errors in proportion.", "Without spin–orbit coupling, which lowers free atoms of Tl, Pb, Bi and Po, the cohesive energy is too high.", "The states at the Fermi level are averaged over about 0.1 eV.", "The formation energy is relative to hcp Y (ferromagnetic in r²SCAN, unlike the real metal; the moments lower it by about 40 meV per atom) and hcp Tl."], "caution": "Some of these results are doubtful; see the notes after them.", "values": {"formation_energy_eV_per_atom": -0.301, "energy_above_hull_meV_per_atom": 0, "cohesive_energy_eV_per_atom": 2.89, "band_gap_eV": 0.0, "states_at_fermi_level_per_eV_per_atom": 0.49, "unenhanced_sommerfeld_coefficient_mJ_per_K2_per_mol_of_atoms": 1.15, "density_g_per_cm3": 11.01, "volume_Å3_per_atom": 26.48, "magnetic_order": "none", "formation_energy_with_spin_orbit_eV_per_atom": -0.343, "band_gap_with_spin_orbit_eV": 0.0, "states_at_fermi_level_with_spin_orbit_per_eV_per_atom": 0.6, "dimensions_of_bonding": 3, "is_polar": false, "nearest_neighbours_Å": {"Y–Tl": 3.35}, "neighbours": {"Y": "12 Tl at 3.35 Å [cuboctahedron]", "Tl": "4 Y at 3.35 Å and 8 Tl at 3.35 Å [cuboctahedron]"}, "lowest_mixture_of_other_formulas": [{"formula": "YTl2", "space_group": "Cmmm", "share_of_atoms": 0.75, "formation_energy_eV_per_atom": -0.372, "structure_is_from": "OQMD"}, {"formula": "Tl", "share_of_atoms": 0.25}], "energy_above_that_mixture_meV_per_atom": -22}, "measured": ["Measured at an unlisted temperature: a = 4.685 Å (Saccone et al., Journal of the Less-Common Metals 154, 99, 1989; COD 1540877). The relaxed volume is 3.0% larger.", "Measured: band gap 0 eV (L1_2, a metal, no gap).", "Measured: volume 25.63 Å³/atom (diffraction).", "Measured: volume 25.71 Å³/atom (diffraction)."], "structure": {"cell": {"a": 4.732}, "sites": [["Y", "1a", 0, 0, 0], ["Tl", "3c", 0, 0.5, 0.5]], "relaxed_in": "r²SCAN", "before_relaxation": {"source": "a measured one from the Crystallography Open Database", "space_group": "Pm-3m", "cell": {"a": 4.685}, "sites": [["Y", "1a", 0, 0, 0], ["Tl", "3c", 0, 0.5, 0.5]]}}, "notes_on_the_results": {"notes": ["Learned potentials relaxed some other structures of this formula and put them higher, and DFT didn't calculate them, so one may still be lower. The nearest are in space groups R-3m and P6_3/mmc, and are estimated to lie about 40 and 70 meV per atom higher.", "The relaxed crystal is itself among the listed phases, one from the Materials Project, and the Materials Project or the COD lists a sample in its space group.", "No lower state came from starting with parallel or opposed spins."]}, "run_times": {"relaxation_and_ground_state": ["Our DFT code, r²SCAN single point, 8 runs: from 4 s (4 atoms, 432 k-points, light settings) to 11 s (8 atoms, 250 k-points, spin-polarised, light settings) on 4 vCPUs (AMD EPYC), summing to 58 s.", "Our DFT code, r²SCAN relaxation, 2 runs (4 atoms, 4 steps): 8 s (500 k-points) and 11 s (2,048 k-points) on 4 vCPUs (AMD EPYC).", "Our DFT code, r²SCAN single point with band energies (4 atoms, 500 k-points, bands at 85 k-points): 8 s on 4 vCPUs (AMD EPYC).", "Our DFT code, r²SCAN single point with density of states (4 atoms, 1,372 k-points): 7 s on 4 vCPUs (AMD EPYC).", "Our DFT code, r²SCAN+SOC single point with density of states (4 atoms, 1,372 k-points): 6 s on 16 vCPUs (AMD EPYC).", "Together these used 7.7 vCPU-minutes."]}}